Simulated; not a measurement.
{"formula": "RbLiF3", "space_group": "P2_1/c", "property": "effective masses", "method": {"name": "r²SCAN without spin–orbit coupling or phonons, as the bare bands' conductivity masses, averaged over each edge's carriers at 300 K", "program": "The DFT code and BoltzTraP2 26.3.1"}, "notes": ["A carrier's mass is the harmonic mean over directions.", "The distance to the next band is the least at one k-point, among the states within 0.1 eV of the edge.", "A density-of-states mass gives the effective density of states at 300 K, and can lie under the conductivity mass where a band isn't parabolic.", "Values are capped at 50 mₑ. A heavier mass is only rough, and the interpolation's noise can make it far too light.", "Coordinates of k are in the reciprocal axes of the conventional cell.", "The remaining notes are on the crystal's structure and ground state.", "The gap of a halide in r²SCAN is typically 25 to 35% too narrow, by our tests."], "caution": "Some of these results are doubtful; see the notes after them.", "values": {"electron_mass_mₑ": "over 50", "electron_masses_by_direction_mₑ": {"at 19° from a": "over 50", "along b": "over 50", "at 19° from the normal to the ab plane": "over 50"}, "electron_density_of_states_mass_mₑ": 38, "effective_density_of_conduction_states_at_300_K_per_cm3": 5.8e+21, "conduction_bottom_at": "near k = (0.26, 0, −0.45)", "distance_to_the_next_conduction_band_eV": 0.0, "hole_mass_mₑ": 8.2, "hole_masses_by_direction_mₑ": {"along b": 5.6, "at 18° from a": 6.7, "at 18° from the normal to the ab plane": 28}, "hole_density_of_states_mass_mₑ": 19, "effective_density_of_valence_states_at_300_K_per_cm3": 2e+21, "valence_top_at": "Γ", "distance_to_the_next_valence_band_eV": 0.0}, "structure": {"cell": {"a": 7.386, "b": 5.969, "c": 7.811, "beta": 119.2}, "sites": [["Rb", "4e", 0.221, 0.2443, 0.1041], ["Li", "4e", 0.1704, 0.7415, 0.8316], ["F", "4e", 0.0102, 0.0003, 0.7523], ["F", "4e", 0.2598, 0.7337, 0.622], ["F", "4e", 0.4364, 0.5843, 0.0379]], "relaxed_in": "r²SCAN", "starting_structure": "a calculated one from the Alexandria database"}, "ground_state": {"method": "r²SCAN", "program": "dft", "energy_above_hull_meV_per_atom": 68, "magnetic_order": "none"}, "notes_on_the_results": {"notes": ["Electrons, whose edge lies at a point near k = (0.26, 0, −0.45): 50 mₑ at 19° from a, 210 along b and 1600 at 19° from the normal to the ab plane, with a harmonic mean of 120. Their density-of-states mass, with all bands and valleys, is 37.7 mₑ. At the edge's own wavevector, the next band lies 0.03 eV higher. Among the states within 0.1 eV of the edge, that vertical distance falls to zero.", "The interpolation failed our checks on a uniform k-mesh of 192 points, so these masses are from one of 504, with any finer points near the band edges."], "on_the_method": {"known_error": "We have no test on bands as narrow as its electrons' and holes', whose masses depend strongly on the functional, and whose real carriers often hop as small polarons."}}, "run_times": {"this_property": ["r²SCAN single point with band energies, 11 runs (20 atoms, 36 k-points): from 8 s (bands at 148 k-points) to 48 s (bands at 771 k-points) on 16 vCPUs, summing to 3.5 min.", "r²SCAN single point with band energies, 2 runs (20 atoms, 36 k-points, bands at 1 k-point): 10 to 11 s each on 4 vCPUs (Intel Xeon).", "BoltzTraP2, band interpolation and Boltzmann transport (20 atoms, 12 bands, 593 irreducible k-points): 10 s on 4 vCPUs (AMD EPYC).", "BoltzTraP2, band interpolation and Boltzmann transport (20 atoms, 12 bands, 1,838 irreducible k-points): 2.5 min on 32 vCPUs (AMD EPYC).", "Together these used 2.3 vCPU-hours."]}}